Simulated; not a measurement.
{"formula": "AcCl3", "space_group": "P6_3/m", "property": "point defect", "of": {"defect": "Ac vacancy"}, "method": {"name": "r²SCAN+rVV10 supercell at one k-point, searched from several starting structures in PBEsol, corrected for its size, and set against HSE06's band edges", "program": "VASP 6.6.1, with our DFT code for the band edges and the permittivity, and pydefect 0.10.1 for the correction", "known_error": "This sort of defect wasn't checked systematically, but donors' levels deeper than 0.1 eV were 0.4 eV from measured ones on average, and anion vacancies' 0.6 eV, and localised holes were up to 0.8 eV too deep; formation energies were 0.5 eV off for Schottky and Frenkel pairs, nearly all in halides, and a like calculation of neutral oxygen vacancies was 0.8 eV off."}, "notes": ["Charges from +3 to −3 were calculated, in a supercell of 48 atoms whose images lie 11.9 Å apart. There, at one mean-value k-point, away from Γ, VASP relaxed 49 defect structures with PBEsol, and then, with r²SCAN+rVV10, the best at each charge that the defect held. A relaxation stops, often at its first step in the second functional, once it is predicted to gain under 4 meV more in the first or 8 meV in the second, and that gain is counted. One that runs out of steps may have up to 50 meV left. The size correction (after Kumagai and Oba) uses a static permittivity of 7.0 to 9.3 by axis.", "The remaining notes are on the crystal's structure and ground state.", "The gap of a halide in r²SCAN+rVV10 is typically 25 to 35% too narrow, by our tests."], "caution": "Some of these results are doubtful; see the notes after them.", "values": {"host_band_gap_eV": 6.37, "stable_charges": [3, 2, 1, -1, -2, -3], "further_charges_may_be_stable": true, "transition_levels": [{"charges": "+3/+2", "above_valence_band_eV": 0.41, "below_conduction_band_eV": 5.96}, {"charges": "+2/+1", "above_valence_band_eV": 0.53, "below_conduction_band_eV": 5.84}, {"charges": "+1/-1", "above_valence_band_eV": 1.36, "below_conduction_band_eV": 5.01}, {"charges": "-1/-2", "above_valence_band_eV": null, "below_conduction_band_eV": null}, {"charges": "-2/-3", "above_valence_band_eV": 2.56, "below_conduction_band_eV": 3.81, "kind": "hole localised at the defect"}], "formation_energy_with_fermi_level_at_valence_band_top_eV": {"+3": 3.63, "+2": 4.04, "+1": 4.57, "0": 5.99, "-1": 7.29, "-2": 8.69, "-3": 11.24}, "formation_energy_with_fermi_level_in_mid_gap_eV": 1.69, "growth_for_these_energies": {"favours_the_defect": "most", "chemical_potentials_from_elements_at_0_K_eV": {"Ac": -8.25}, "in_equilibrium_with": ["Cl₂ gas at 1000 K and 1 bar"]}, "opposite_growth": {"chemical_potentials_from_elements_at_0_K_eV": {"Ac": 0.0}, "in_equilibrium_with": ["elemental Ac"], "adds_to_formation_energy_eV": 8.25}, "unpaired_electrons": {"+3": 0, "+2": 1, "+1": 0, "-1": 0, "-2": 1, "-3": 0}, "capture_of_a_carrier": {"charge_before": -2, "captures": "electron", "zero_phonon_line_eV": 3.81, "relaxation_energy_eV": 1.71, "mean_phonon_energy_meV": 26, "huang_rhys_factor": 66.8, "classical_barrier_to_nonradiative_capture_eV": 0.65, "emission_peak_if_radiative_eV": 2.1, "emission_width_at_300_K_eV": 0.73}}, "structure": {"cell": {"a": 7.615, "c": 4.553}, "sites": [["Ac", "2c", "1/3", "2/3", 0.25], ["Cl", "6h", 0.3861, 0.0867, 0.25]], "relaxed_in": "r²SCAN+rVV10", "starting_structure": "a measured one from the Crystallography Open Database"}, "ground_state": {"method": "r²SCAN+rVV10", "program": "our DFT code", "energy_above_hull_meV_per_atom": 0, "magnetic_order": "none"}, "notes_on_the_results": {"notes": ["Aligned by the mean electrostatic potential, HSE06's valence-band top lies 0.57 eV below r²SCAN+rVV10's, and its conduction-band bottom 0.22 eV above r²SCAN+rVV10's, whose gap is 5.58 eV with the supercell's settings. These values leave out spin–orbit coupling, which narrows the ground state's gap by 0.05 eV. Unless it is said below, a deep level stays put while those edges move, so its depth changes by that edge's shift.", "The level (+1/−1) takes more than one electron at once, but there the charge 0 lies 0.05 eV higher, so near that a negative U isn't shown. The level (−1/−2) isn't settled, since if the localised hole comes out too deep, it comes out too near the valence band. The crossing (−1/−3) doesn't depend on that, and lies 1.98 eV above the valence-band top. At the level (−2/−3) the hole is localised on a pair of Cl that were 3.60 Å apart. Its energy is taken from the orbital that it empties, in the distorted cell with that orbital filled, since r²SCAN would spread it out, and moves with the valence-band top from r²SCAN to HSE06.", "At a charge of −3, its 9 nearest Cl (at first 3.02 to 3.04 Å away) move about 0.1 Å outwards. At a charge of −1, one Cl atom nearby moves 1.9 Å towards the site, and then has 2 Cl at 2.20 to 2.43 Å. At a charge of +1, one Cl atom nearby moves 2.0 Å towards the site, and then has 2 Cl at 2.23 to 2.37 Å, while one other Cl atom moves 1.7 Å away from the site, and 5 atoms have between them formed 3 Cl–Cl bonds of 2.17 to 2.37 Å. At a charge of +2, with one unpaired electron and 90% of the atoms' spin on two Cl, one Cl atom nearby moves 2.0 Å towards the site, and then has 2 Cl at 2.24 to 2.35 Å, while 3 other Cl atoms move 1.0 to 1.8 Å, and 5 atoms have between them formed 3 Cl–Cl bonds of 2.14 to 2.35 Å. At a charge of +3, one Cl atom nearby moves 2.5 Å, and then has 1 Cl at 2.47 Å, while 3 other Cl atoms move 1.4 to 2.0 Å, and 6 atoms have between them formed 3 Cl–Cl bonds of 2.13 to 2.18 Å. At a charge of −2 the defect has the localised hole. It is shared by two Cl, which close from 3.60 to 2.72 Å and hold 48% and 47% of its orbital.", "At a charge of −2 the defect can capture an electron from the conduction-band bottom, which frees 3.81 eV. The atoms then move, by 6.2 amu^½ Å in mass-weighted distance, and give 1.71 eV to phonons, so the emission peaks at 2.10 eV. Of that relaxation, 0.39 eV is the correction for the cell's size, mostly for the ions' polarisation beyond it. The motion and its forces are only those within the cell. By the forces that set off that motion, the phonons' mean energy is 26 meV, and so the Huang–Rhys factor is 67. That makes the band 0.49 eV wide at half its height in the cold, and 0.73 eV at 300 K. The two states' parabolas cross 0.65 eV up, which is the classical barrier to capture without light. Any error in HSE06's gap passes into these energies. Stiff modes rule the phonons' mean energy, so the Huang–Rhys factor is a lower bound. In our tests in GaN, this method's emission peaks were 0.15 to 0.9 eV too low.", "At a charge of +3 and +1 at least one starting structure didn't settle, or rearranged the whole cell, and is left out. At a charge of −1 or above, the vacancy's holes can bond the anions around it in many ways. So further starting structures brought those anions together, or moved one towards the empty site. The most promising new structures, if any, were also relaxed in r²SCAN+rVV10, and count where it finds them clearly lower. A still lower one isn't ruled out.", "By this method a hole also traps itself in the perfect crystal, by 0.78 eV, so no more than the rest of its depth binds it to the defect.", "These numbers aren't settled, and are only for information. Counted from the valence-band top, the runs put the level (−1/−2) at 1.40 eV.", "Cl₂ is taken as no richer than at 1000 K and 1 bar, and all else is at 0 K. With the Fermi level less than 2.62 eV below the conduction-band bottom its energy is below zero, so it would form until it had pushed the Fermi level back.", "The size correction reaches 2.9 eV, so the energy at a charge of −3 is less sure. The level (+3/+2) lies inside r²SCAN's own valence band, and would leave the gap if it moved with that edge to HSE06's. The level (+2/+1) lies inside r²SCAN's own valence band, and would leave the gap if it moved with that edge to HSE06's. The charge −2 may not be stable, since its hole moves with a band edge that may lie far beyond HSE06's. By this method, the last hole at a charge of +3 and +2 is bound hardly more deeply, if at all, than one that traps itself in the perfect crystal, which gains 0.78 eV with its self-interaction avoided. So it may belong or pass to the host, and those charges may not be stable. The charge +2 is stable by only 0.06 eV, which is within this method's error, so it may not be stable at all. Only the nearest neighbours are listed, so longer bonds may be left out. HSE06 often makes so wide a gap too narrow, by a few tenths of an eV or, in the widest, by over 2 eV, so levels may lie further from one edge or both than is given, and one just inside the true gap may be missed. The edges' error also passes into the formation energies of charged states, and of those with a shallow or localised carrier.", "The remaining notes are on the crystal's structure and ground state.", "Learned potentials relaxed some other structures of this formula and put them higher, and DFT didn't calculate them, so one may still be lower."]}, "run_times": {"this_property": ["Our DFT code, r²SCAN single point, 2 runs (8 atoms): 4 s (45 k-points) and 9 s (200 k-points) on 4 vCPUs (AMD EPYC).", "Our DFT code, r²SCAN single point with band energies, 3 runs (8 atoms): from 4 s (45 k-points, bands at 11 k-points) to 10 s (112 k-points, bands at 4 k-points) on 4 vCPUs (AMD EPYC), summing to 23 s.", "Our DFT code, HSE06 single point with band energies (8 atoms, 36 k-points, bands at 1 k-point): 40 s on 16 vCPUs (AMD EPYC).", "Our DFT code, r²SCAN DFPT Γ-point phonons, permittivity and Born charges with their ground state (8 atoms, 45 k-points, 96-point k-mesh for the field's response in a reduced basis, 640-point k-mesh for the sum of the electric susceptibility): 2.0 min on 16 vCPUs (AMD EPYC).", "pydefect, finite-size charge corrections, 66 runs: 2 to 3 s each on 4 vCPUs, summing to 2.3 min.", "Its runs, timed or not, include those on the perfect crystal, and any on an element, but not those behind its hull of competing phases."]}}